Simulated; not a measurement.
{"subject": "Diffusion of one V adatom on bare TaC(100)", "series": ["Adatoms on bare TaC(100), in which the adatom changes", "V adatoms on bare faces of compounds and semiconductors, in which the substrate changes"], "substrate": "The cell has Ta₃₆C₃₆ and one adatom, in 9.45 × 9.45 Å at 90°, and is 22.2 Å high. The slab was cut from the bulk crystal, with 4 atomic layers. The lowest 2 are held at the bulk's places. Its lattice constants are r²SCAN+rVV10's. The clean slab was relaxed in each semilocal method, also from one random shake, which found nothing lower by over 0.02 eV.", "method": {"r²SCAN+rVV10": "Plane-wave PAW in the DFT code, with a cutoff of 450 eV (the middle of a smooth one), 4 × 4 k-points shifted off Γ, Gaussian smearing of 0.15 eV extrapolated to zero, and a dipole correction. Spin is collinear, with a free moment. Each site and saddle is converged to 0.03 eV/Å on DFT's own forces, and each saddle's DFT curvature along its path is negative or nearly zero, unless a doubt says otherwise. Forces had an SCF tolerance of 1e-6 eV an atom, which is looser than the default. Each energy had the default, and the program's search for lower electronic states.", "rev-vdW-DF2": "Converged in the same way in the same cell, with a cutoff of 420 eV. Its points began at r²SCAN+rVV10's, and it had no search of its own for other sites or paths.", "RPBE": "Converged in the same way in the same cell, with a cutoff of 420 eV. Its points began at r²SCAN+rVV10's, and it had no search of its own for other sites or paths.", "search": "The learned potential PET-OMat-S v1.0.0, corrected to this case's 15 r²SCAN+rVV10 points, proposed the structures. From 6 unlike places it found 2 sites and traced 2 paths between sites. Exchange with the surface's atoms isn't covered. Every energy here is DFT's, but which sites a saddle joins, and the stability of each point in other directions, rest on that corrected potential.", "left_out": "The energies have no zero-point or thermal part, and no spin–orbit coupling. The cell is neutral, and the surface has no defects but those named."}, "known_errors": ["Against 87 measured barriers on flat faces, mostly of metals, r²SCAN+rVV10's median error is 26% (0.08 eV), more often too high than too low, which misses our mark of 20%. Between cases that share an adatom or a substrate and differ by over 0.1 eV, it has the right order in 169 of 186 pairs, with a mean error of 47% of the mean difference. The measurements have errors too, and those of different laboratories sometimes differ severalfold. Only 9 of them aren't on metals (Ge(001), Si(001), TiO2(110), graphene), and there the median error is 31% (0.09 eV), or 26% in PBEsol.", "Against 26 measured adsorption energies of metal atoms, nearly all on metals, r²SCAN+rVV10's median error is 26% (0.53 eV; always guessing the measured median gives 15%), and it binds too strongly in 21. That misses our mark of 10%.", "A harder search from other starts, begun on another potential, was made for 19 random cases of this sort (4 slower ones, on the less symmetric faces above all, had not ended, and may do worse). It changed 1 of 18 barriers by over 0.03 eV (+0.12 eV), and 3 more had a value in only one of the searches. Rearranged structures are only met by chance, and it met one over 0.1 eV below the usual search's lowest in 4 of those cases. In one its lowest site was 0.1 eV (3%) lower.", "Thicker or wider slabs of this sort weren't tried with an adatom."], "meanings": "An adsorption energy is from the clean slab and the free atom, and is negative where the atom binds. A barrier for hopping is the highest saddle on the lowest route that was found from the adatom's lowest site to a copy of it, less that site's energy. A structure counts as rearranged, and not as a site, if an atom of the slab has left its place, or if the adatom lies over 2 Å below where it would touch the slab from above (by covalent radii).", "energies_eV": {"barrier for hopping, in the easiest direction": {"r²SCAN+rVV10": 0.271, "rev-vdW-DF2": 0.197, "RPBE": 0.254}, "adsorption energy": {"r²SCAN+rVV10": -2.941, "rev-vdW-DF2": -3.426, "RPBE": -2.765}}, "agreement_between_methods": ["The barrier for hopping spans 0.074 eV among these 3 methods, or 31% of their mean size.", "The adsorption energy spans 0.661 eV among these 3 methods, or 22% of their mean size.", "They agree on the sign of each energy that more than one of them gives."], "rates_per_second": {"about": "At 25, 100, 250 and 400 °C, for crossing one copy of that saddle from the site that its barrier counts from, by transition-state theory with no tunnelling or recrossing. Every method takes r²SCAN+rVV10's prefactors, which treat the adatom alone, on a held slab, as a quantum harmonic oscillator. The prefactors haven't been checked against measurements, and an error of 0.1 eV in a barrier changes a rate 49-fold at 25 °C and 5.6-fold at 400 °C.", "hopping, in the easiest direction": {"prefactor": "6.8e11, 6.8e11, 6.8e11, 6.8e11 (from vibrations of 1.6, 1.6 and 7.8 THz at the site, and 4.9 and 6.2 THz across the saddle)", "r²SCAN+rVV10": "1.8e7, 1.5e8, 1.7e9, 6.3e9", "rev-vdW-DF2": "3.2e8, 1.5e9, 8.6e9, 2.3e10", "RPBE": "3.5e7, 2.5e8, 2.4e9, 8.5e9", "fastest_over_slowest": "18, 10, 5.2, 3.6"}}, "routes_in_r²SCAN+rVV10": {"barrier for hopping, in the easiest direction": "Routes of this height span the whole plane. On the corrected potential one of them has 2 moves, of 1.6 and 1.6 Å, and advances by (-3.1, 0.0) Å."}, "sites_and_saddles_in_r²SCAN+rVV10": {"lowest site": {"nearest_neighbours_A": "1 C at 1.93, 1 Ta at 3.00, 1 Ta at 3.01, 1 Ta at 3.02, 1 Ta at 3.03", "height_over_the_clean_slab's_outermost_atom_A": 1.86, "most_displaced_atom_of_the_slab": "Ta, by 0.11 Å", "adatom's_Bader_charge_e": 0.46, "adatom's_Hirshfeld_moment_muB": 2.84, "cell's_moment_muB": 2.62, "change_in_the_work_function_eV": -0.41, "atoms_around_the_adatom_A": "V 0.00 0.00 0.00; C -0.02 -0.01 -1.93; Ta 1.59 1.60 -1.98; Ta 1.59 -1.61 -1.98; Ta -1.62 1.60 -1.99; Ta -1.62 -1.61 -1.99; C 3.15 -0.01 -1.86; C -0.02 3.16 -1.86; C -0.02 -3.17 -1.87; C -3.18 -0.01 -1.87; Ta -0.02 -0.01 -4.07"}, "saddle of the hop": {"energy_over_the_lowest_site_eV": 0.271, "nearest_neighbours_A": "1 C at 2.10, 1 C at 2.48, 2 Ta at 2.59", "height_over_the_clean_slab's_outermost_atom_A": 1.78, "most_displaced_atom_of_the_slab": "C, by 0.15 Å", "adatom's_Bader_charge_e": 0.59, "adatom's_Hirshfeld_moment_muB": 2.71, "cell's_moment_muB": 2.17, "change_in_the_work_function_eV": -0.33, "adatom's_rough_share_of_the_motion_along_the_path": 0.93, "atoms_around_the_adatom_A": "V 0.00 0.00 0.00; C 1.23 0.00 -1.70; C -1.86 0.00 -1.64; Ta -0.34 -1.68 -1.94; Ta -0.34 1.68 -1.94; Ta 2.85 -1.59 -1.93; Ta 2.85 1.59 -1.93; C 1.26 -3.17 -1.78; C 1.26 3.17 -1.78; C -1.90 -3.17 -1.79; C -1.90 3.17 -1.79; Ta 1.22 0.00 -4.02"}, "other site 1": {"energy_over_the_lowest_site_eV": 0.253, "nearest_neighbours_A": "1 C at 2.22, 1 C at 2.24, 2 Ta at 2.55", "height_over_the_clean_slab's_outermost_atom_A": 1.75, "most_displaced_atom_of_the_slab": "C, by 0.14 Å", "adatom's_Bader_charge_e": 0.62, "adatom's_Hirshfeld_moment_muB": 2.44, "cell's_moment_muB": 1.78, "change_in_the_work_function_eV": -0.43, "atoms_around_the_adatom_A": "V 0.00 0.00 0.00; C 1.53 0.00 -1.61; C -1.55 0.00 -1.61; Ta -0.01 -1.69 -1.90; Ta -0.01 1.69 -1.90; C 1.57 -3.17 -1.75; C 1.57 3.17 -1.75; C -1.59 -3.17 -1.75; C -1.59 3.17 -1.75; Ta 3.15 -1.58 -1.91; Ta 3.15 1.58 -1.91; Ta -3.17 -1.58 -1.91; Ta -3.17 1.58 -1.91"}}, "clean_surface": {"work_function_eV": {"r²SCAN+rVV10": 3.59, "rev-vdW-DF2": 3.88, "RPBE": 3.41}, "top_layer's_d_band_centre_from_the_Fermi_level_eV": {"r²SCAN+rVV10": {"Ta": 0.7}}}, "free_atom": {"moment_muB": {"r²SCAN+rVV10": 5.0, "rev-vdW-DF2": 5.0, "RPBE": 5.0}, "has_fractional_occupations_in": ["rev-vdW-DF2"], "note": "Each is that method's lowest state, while the real atom has 3 unpaired electrons (by ASE's table)."}, "run_times": ["r²SCAN+rVV10 relaxation of a clean slab (72 atoms): 499 s on 16 vCPUs (AMD EPYC).", "search for sites and paths on the learned potential PET-OMat-S v1.0.0 (73 atoms): 37 s on 8 vCPUs (Intel Xeon).", "r²SCAN+rVV10 single points that steer the search in the DFT code, 3 runs (73 atoms): 13 to 22 s each on one H100.", "search for sites and paths on the learned potential PET-OMat-S v1.0.0, corrected to the DFT points so far, 3 runs (73 atoms): 82 to 113 s each on 8 vCPUs (AMD EPYC).", "r²SCAN+rVV10 points that settle a minimum, and its search for lower states, in the DFT code, 2 runs (73 atoms): 44 to 61 s each on one H100.", "r²SCAN+rVV10 points that settle a saddle, and its search for lower states, in the DFT code (73 atoms): 85 s on one H100.", "r²SCAN+rVV10 single point of a clean slab, with the search for lower states, in the DFT code (72 atoms): 606 s on 16 vCPUs (Intel Xeon).", "r²SCAN+rVV10 states of a free atom in the DFT code (1 atoms): 68 s on 8 vCPUs (AMD EPYC).", "r²SCAN+rVV10 single points for the adatom's vibrations in the DFT code, 2 runs (73 atoms): 60 to 61 s each on one H100.", "rev-vdW-DF2 relaxation of a clean slab, 2 runs (72 atoms): 44 to 298 s each on 16 vCPUs (AMD EPYC).", "rev-vdW-DF2 single point of a clean slab, with the search for lower states, in the DFT code (72 atoms): 289 s on 16 vCPUs (AMD EPYC).", "rev-vdW-DF2 states of a free atom in the DFT code (1 atoms): 48 s on 8 vCPUs (AMD EPYC).", "rev-vdW-DF2 points that settle a minimum, and its search for lower states, in the DFT code, 2 runs (73 atoms): 37 to 66 s each on one H100.", "rev-vdW-DF2 points that settle a saddle, and its search for lower states, in the DFT code (73 atoms): 51 s on one H100.", "RPBE relaxation of a clean slab, 2 runs (72 atoms): 25 to 300 s each on 16 vCPUs (AMD EPYC).", "RPBE single point of a clean slab, with the search for lower states, in the DFT code (72 atoms): 260 s on 16 vCPUs (AMD EPYC).", "RPBE states of a free atom in the DFT code (1 atoms): 31 s on 8 vCPUs (AMD EPYC).", "RPBE points that settle a minimum, and its search for lower states, in the DFT code, 2 runs (73 atoms): 31 to 42 s each on one H100.", "RPBE points that settle a saddle, and its search for lower states, in the DFT code (73 atoms): 69 s on one H100."]}